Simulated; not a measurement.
{"formula": "Ti4CuAu", "space_group": "P4/mmm", "property": "Mössbauer parameters", "of": {"nucleus": "197Au"}, "method": {"name": "r²SCAN", "program": "dft", "known_error": "Those of linear gold(I) were 11 to 38% too small, and those of square-planar gold(III) up to 1.9 mm/s off, most of all where the measured one is near zero."}, "notes": ["Spin–orbit coupling is left out, which can move the gradients at and beside Au. In our tests it moved some heavy elements' by next to nothing, and Bi's in Bi₂Se₃ by over half.", "The line was fitted to shifts from −1.47 to +2.45 mm/s, so one outside that range may be further off."], "values": {"sites": {"Au": {"isomer_shift_mm_per_s": null, "quadrupole_splitting_mm_per_s": -1.82, "Vzz_1e21_V_per_m2": -17.2, "asymmetry": 0, "Vzz_axis": "along c"}}}, "structure": {"cell": {"a": 2.967, "c": 10.966}, "sites": [["Ti", "2g", 0, 0, 0.3235], ["Ti", "2h", 0.5, 0.5, 0.1534], ["Cu", "1a", 0, 0, 0], ["Au", "1d", 0.5, 0.5, 0.5]], "relaxed_in": "r²SCAN", "starting_structure": "a calculated one from the Open Quantum Materials Database"}, "ground_state": {"method": "r²SCAN", "program": "dft", "energy_above_hull_meV_per_atom": 64, "magnetic_order": "none"}, "notes_on_the_results": {"notes": ["The parameters are for atoms at rest. Velocities are for the γ ray of 77.3 keV. The splitting has the sign of eQVzz, for the ground level's tabulated quadrupole moment Q of +547 mb (Stone, IAEA, INDC(NDS)-0833, 2021).", "At Au the isomer shift comes out as +4.82 mm/s.", "By Löwdin's projections in the DFT code, Au's d orbitals hold 9.60 electrons, and dxy + dx²−y² − (dxz + dyz)/2 − dz² is 0.00, with z along the axis of Vzz. These counts move charge from anions to cations, so they compare only between sites with like neighbours, and to about 0.03 electron. A positive imbalance makes Vzz more positive, but uneven p orbitals, which aren't counted, often outweigh it.", "The isomer shift is against a source in Pt, from the density at the nucleus by a straight line that is fitted to the measured shifts of 12 sites. It misses those by nearly a fifth of their range, so the shift isn't given as a value."]}, "run_times": {"this_property": ["r²SCAN single point with electric field gradients (6 atoms, 3,920 k-points): 47 s on 4 vCPUs (Intel Xeon).", "r²SCAN single point with electric field gradients on a coarser k-mesh as a check (6 atoms, 1,800 k-points): 20 s on 4 vCPUs (Intel Xeon).", "r²SCAN single point (6 atoms, 864 k-points): 14 s on 4 vCPUs (AMD EPYC).", "Together these used 5.4 vCPU-minutes."]}}